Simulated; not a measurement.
{"formula": "K3SbSe4", "space_group": "R3c", "property": "Seebeck coefficient against doping and temperature", "of": {"carriers": "electrons"}, "method": {"name": "Boltzmann equation at a constant relaxation time, on HSE06's bands with spin–orbit coupling, as our own script fitted them to its levels and r²SCAN's", "program": "The DFT code and BoltzTraP2 26.3.1", "known_error": "In our only tests with gaps over 1 eV in r²SCAN, on three oxides and TiCoSb, whose gaps reach 2.2 eV, it fell short of all 14 measured coefficients, typically by a third."}, "notes": ["BoltzTraP2 interpolated the bands from 34 k-points that symmetry leaves distinct, and misses further points near the edges by about 2 meV.", "Each mass is that of one parabolic band with as many electrons and the same conductivity or Seebeck coefficient.", "The values without an axis are for grains of all orientations side by side.", "While one sign of carrier conducts, the coefficient depends on how the relaxation time changes with energy, and not on its length. The second set of values has scattering in proportion to the density of states, which in doped crystals missed measurements by more, nearly always falling short, and sometimes had the wrong sign.", "Doping only moves the Fermi level in the static crystal's bands, which is crude at 10²¹ per cm³. Phonon drag and polarons are left out, and whether the crystal can be so doped or so heated isn't calculated.", "The remaining notes are on the crystal's structure and ground state.", "The gap in r²SCAN+rVV10 is typically 20 to 30% too narrow, by our tests."], "caution": "Some of these results are doubtful; see the notes after them.", "structure": {"cell": {"a": 11.426, "c": 13.335}, "sites": [["K", "18b", 0.0058, 0.4723, 0], ["Sb", "6a", 0, 0, 0.0069], ["Se", "6a", 0, 0, 0.3202], ["Se", "18b", 0.0951, 0.5296, 0.735]], "relaxed_in": "r²SCAN+rVV10", "starting_structure": "a measured one from the Crystallography Open Database"}, "values": {"net_doping_per_cm3": [1e+18, 1e+19, 1e+20, 1e+21], "seebeck_coefficient_microvolt_per_K": {"300 K": [-442, -249, -91, -45], "600 K": [-543, -347, -170, -66], "900 K": [-617, -419, -232, -84]}, "seebeck_coefficient_with_scattering_by_density_of_states_microvolt_per_K": {"300 K": [-383, -194, -46, 49], "600 K": [-474, -278, -97, 41], "900 K": [-538, -340, -150, 14]}, "seebeck_coefficient_by_axis_microvolt_per_K": {"a": {"300 K": [-442, -249, -91, -46], "600 K": [-544, -348, -170, -67], "900 K": [-617, -420, -232, -85]}, "c": {"300 K": [-441, -248, -90, -43], "600 K": [-543, -346, -168, -65], "900 K": [-616, -418, -231, -84]}}, "conductivity_over_relaxation_time_1e18_per_ohm_m_s": {"300 K": [0.039, 0.38, 3.3, 16], "600 K": [0.031, 0.31, 2.7, 13], "900 K": [0.022, 0.21, 1.9, 11]}, "conductivity_over_relaxation_time_by_axis_1e18_per_ohm_m_s": {"a": {"300 K": [0.038, 0.38, 3.3, 16], "600 K": [0.031, 0.31, 2.7, 14], "900 K": [0.021, 0.21, 1.9, 11]}, "c": {"300 K": [0.039, 0.39, 3.4, 16], "600 K": [0.032, 0.31, 2.8, 13], "900 K": [0.022, 0.21, 1.9, 11]}}, "fermi_level_above_the_conduction_band_bottom_eV": {"300 K": [-0.07, 0.0, 0.1, 0.31], "600 K": [-0.2, -0.08, 0.07, 0.27], "900 K": [-0.37, -0.19, 0.0, 0.23]}, "conductivity_mass_in_electron_masses": {"300 K": [0.73, 0.74, 0.84, 1.7], "600 K": [0.9, 0.91, 1.0, 2.1], "900 K": [1.3, 1.3, 1.5, 2.6]}, "seebeck_mass_in_electron_masses": {"300 K": [0.67, 0.67, 0.69, 1.5], "600 K": [0.74, 0.74, 0.79, 1.1], "900 K": [0.87, 0.87, 0.9, 0.98]}, "highest_power_factor_over_relaxation_time_1e10_W_per_m_K2_s": {"300 K": 3.3, "600 K": 8.1, "900 K": 12}, "doping_at_that_power_factor_per_cm3": {"300 K": 1e+21, "600 K": 2e+20, "900 K": 3e+20}, "seebeck_coefficient_at_that_power_factor_microvolt_per_K": {"300 K": -45, "600 K": -135, "900 K": -167}, "with_a_coefficient_of_at_least_100_microvolt_per_K": {"highest_power_factor_over_relaxation_time_1e10_W_per_m_K2_s": {"300 K": 3.1}, "doping_at_that_power_factor_per_cm3": {"300 K": 4e+19}, "seebeck_coefficient_at_that_power_factor_microvolt_per_K": {"300 K": -140}}, "gap_of_these_bands_eV": 2.33}, "ground_state": {"method": "r²SCAN+rVV10", "program": "dft", "energy_above_hull_meV_per_atom": 0, "magnetic_order": "none"}, "notes_on_the_results": {"notes": ["The bands are r²SCAN's, corrected by a fit to HSE06's own levels at 34 k-points. Near the edges the fit misses a point that is left out of it by about 4 meV, on average.", "The bands have a gap of 2.33 eV, against a gap of 1.73 eV in r²SCAN with spin–orbit coupling.", "Within 0.3 eV of their bottom, the conduction bands have minima at Γ (one valley) and at Γ (one valley, 0.22 eV higher).", "The highest power factor is sought among the dopings of 10¹⁷ to 10²¹ per cm³ that give the coefficient the carriers' own sign, and leave the Fermi level within 0.5 eV of the gap. At 300 K it is still rising at one of those limits. At 300 K its coefficient is under 100 μV/K in size, so the carriers' own conduction of heat would leave a poor thermoelectric."]}, "run_times": {"this_property": ["r²SCAN single point, 2 runs (16 atoms): 18 s (3×3×3 k-mesh) and 34 s (108 k-points) on 4 vCPUs (AMD EPYC).", "r²SCAN single point with band energies (16 atoms, 3×3×3 k-mesh, bands at 27 k-points): 14 s on 16 vCPUs (AMD EPYC).", "r²SCAN single point with band energies (16 atoms, 3×3×3 k-mesh, bands at 3 k-points): 20 s on 4 vCPUs (AMD EPYC).", "r²SCAN+SOC single point with band energies, 3 runs (16 atoms, 3×3×3 k-mesh): from 20 s (bands at 6 k-points) to 72 s (bands at 38 k-points) on 16 vCPUs (AMD EPYC), summing to 1.9 min.", "Gaussian-process model of a hybrid's correction to the bands, 3 runs: 1 to 2 s each on 4 vCPUs (AMD EPYC), summing to 4 s.", "HSE06+SOC single point with band energies, 5 runs (16 atoms, 3×3×3 k-mesh, light settings): from 7.2 min to 12 min (both of those: bands at 6 k-points) on 16 vCPUs (AMD EPYC), summing to 46 min.", "BoltzTraP2, band interpolation and Boltzmann transport (16 atoms, 30 bands, 34 irreducible k-points): 5 s on 4 vCPUs (AMD EPYC).", "BoltzTraP2, band interpolation and search for valleys (16 atoms, 30 bands, 34 irreducible k-points): 2 s on 4 vCPUs (AMD EPYC).", "Together these used 13 vCPU-hours."]}}